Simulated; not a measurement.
{"formula": "Ir", "space_group": "Fm-3m", "property": "sound speeds, the Debye temperature, and rough estimates of the thermal conductivity", "method": {"name": "Christoffel's equation for sound, starting from the crystal as relaxed in optB86b-vdW", "program": "VASP 6.6.1", "run_in": "optB86b-vdW", "by_quantity": ["Debye temperature, longitudinal speed of sound, transverse speed of sound: optB86b-vdW, from the elastic constants"], "in_general": "The elastic constants, from strained cells in the ground state's own method, give the speeds and the Debye temperature. Cahill's model gives the conductivity of a glass, and Slack's formula a rough one for the crystal, with no scattering calculated and the anharmonicity guessed from Poisson's ratio. In our test on 51 measured crystals, with r²SCAN's elastic constants, Slack's was typically off by a factor of 2.6, either way. The ground state's own program gives the stresses. Our own scripts fit the elastic constants to them, and apply the published formulas."}, "values": {"longitudinal_sound_speed_of_a_polycrystal_in_km/s": 5.49, "shear_sound_speed_of_a_polycrystal_in_km/s": 3.2, "Debye_mean_of_the_sound_speeds_in_km/s": 3.54, "highest_sound_speed_in_any_direction_in_km/s": 5.69, "lowest_sound_speed_in_any_direction_in_km/s": 2.86, "acoustic_impedance_of_a_polycrystal_in_MRayl": 122.5, "Debye_temperature_from_the_elastic_constants_in_K": 434, "least_lattice_thermal_conductivity_at_300_K_by_Cahill's_model_in_W/(m_K)": 0.99, "lattice_thermal_conductivity_at_300_K_by_Slack's_formula_in_W/(m_K)": null}, "structure": {"cell": {"a": 3.853}, "sites": [["Ir", "4a", 0, 0, 0]], "relaxed_in": "optB86b-vdW", "starting_structure": "a measured one from the Crystallography Open Database"}, "notes_on_the_results": {"notes": ["Sound, from the elastic constants by VASP's optB86b-vdW: in a polycrystal 5.49 km/s lengthwise and 3.20 in shear, from a bulk modulus of 368 GPa, a shear modulus of 229 GPa and a density of 22.32 g/cm³. Its acoustic impedance is 122.5 MRayl.", "The three waves' speeds in km/s are 5.23, 3.46 and 3.46 along a. Over all directions they range from 2.86 to 5.69.", "Debye temperature: 434 K, from a mean speed of 3.54 km/s, which is over the single crystal's directions and weights the slowest waves most.", "Cahill's model gives 0.99 W/(m K) at 300 K for the conductivity that its lattice would have as a glass, which is roughly the least that it could have.", "In optB86b-vdW it is a metal, whose electrons carry and scatter heat, so Slack's estimate is left out."]}, "run_times": {"this_calculation": ["The learned potential PET-OMat, finite-difference Hessian to precondition DFT's relaxation, 2 runs (1 atom): 1 s each on 4 vCPUs (AMD EPYC).", "VASP, optB86b-vdW relaxation in a fixed cell for the elastic constants, 2 runs (1 atom, 30×30×30 k-mesh, 1 step): 95 to 98 s each on 16 vCPUs (Intel Xeon).", "Together these used 52 vCPU-minutes."]}}